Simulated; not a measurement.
{"formula": "K2Zr(BO3)2", "space_group": "R-3m", "property": "point defect", "of": {"defect": "Nd on K's site"}, "method": {"name": "r²SCAN supercell at one k-point, searched from several starting structures in PBEsol, corrected for its size, and set against HSE06's band edges, with the 4f electrons of Nd held in the core, as many as Nd³⁺ has", "program": "VASP 6.6.1, with our DFT code for the band edges and the permittivity, and pydefect 0.10.1 for the correction", "known_error": "This sort of defect wasn't checked systematically, but donors' levels deeper than 0.1 eV were 0.4 eV from measured ones on average, and anion vacancies' 0.6 eV; any level at which the 4f shell of Nd gains or loses an electron is missing, and so is any charge that needs one; formation energies were 0.5 eV off for Schottky and Frenkel pairs, nearly all in halides, and a like calculation of neutral oxygen vacancies was 0.8 eV off."}, "notes": ["Charges from +2 to 0 were calculated, in a supercell of 66 atoms whose images lie 10.0 Å apart. There, at one mean-value k-point, away from Γ, VASP relaxed eleven defect structures with PBEsol, and then, with r²SCAN, the best at each charge that the defect held. A relaxation stops, often at its first step in the second functional, once it is predicted to gain under 4 meV more in the first or 8 meV in the second, and that gain is counted. One that runs out of steps may have up to 50 meV left. The size correction (after Kumagai and Oba) uses a static permittivity of 7.7 to 9.7 by axis.", "The remaining notes are on the crystal's structure and ground state.", "The gap in r²SCAN is typically 20 to 30% too narrow, by our tests."], "caution": "Some of these results are doubtful; see the notes after them.", "values": {"host_band_gap_eV": 5.3, "stable_charges": [2, 1, 0], "further_charges_may_be_stable": true, "transition_levels": [{"charges": "+2/+1", "above_valence_band_eV": 4.31, "below_conduction_band_eV": 0.98}, {"charges": "+1/0", "above_valence_band_eV": 4.61, "below_conduction_band_eV": 0.68}], "formation_energy_with_fermi_level_at_valence_band_top_eV": {"+2": -5.71, "+1": -1.4, "0": 3.21}, "formation_energy_with_fermi_level_in_mid_gap_eV": -0.41, "growth_for_these_energies": {"favours_the_defect": "most", "chemical_potentials_from_elements_at_0_K_eV": {"Nd": -2.43, "K": -0.46}, "in_equilibrium_with": ["solid ZrB₂ from the Materials Project", "solid NdBO₃ from the Materials Project", "solid Nd₂Zr₂O₇ from the Materials Project", "solid K₃Nd(BO₃)₂ from the Materials Project"]}, "unpaired_electrons_outside_4f_shells": {"+2": 0, "+1": 1, "0": 0}, "capture_of_a_carrier": {"charge_before": 1, "captures": "hole", "zero_phonon_line_eV": 4.31, "relaxation_energy_eV": 1.05, "mean_phonon_energy_meV": 77, "huang_rhys_factor": 13.8, "classical_barrier_to_nonradiative_capture_eV": 2.52, "emission_peak_if_radiative_eV": 3.26, "emission_width_at_300_K_eV": 0.7}}, "structure": {"cell": {"a": 5.297, "c": 17.456}, "sites": [["K", "6c", 0, 0, 0.21], ["Zr", "3a", 0, 0, 0], ["B", "6c", 0, 0, 0.404], ["O", "18h", 0.15, 0.85, 0.5955]], "relaxed_in": "r²SCAN", "starting_structure": "a measured one from the Crystallography Open Database"}, "ground_state": {"method": "r²SCAN", "program": "our DFT code", "energy_above_hull_meV_per_atom": 0, "magnetic_order": "none"}, "notes_on_the_results": {"notes": ["Aligned by the mean electrostatic potential, HSE06's valence-band top lies 0.81 eV below r²SCAN's, and its conduction-band bottom 0.35 eV above r²SCAN's, whose gap is 4.13 eV with the supercell's settings. Unless it is said below, a deep level stays put while those edges move, so its depth changes by that edge's shift.", "At a charge of +2, it has 9 O at 2.59 to 2.67 Å, 4 B at 3.10 to 3.40 Å and 3 K at 3.52 to 3.55 Å, where K had 9 O at 2.80 to 2.95 Å, 4 B at 3.19 to 3.39 Å and 3 K at 3.41 Å. At a charge of +1, with one unpaired electron and 84% of the atoms' spin on one Zr and one Nd, it has 9 O at 2.50 to 2.74 Å, 4 B at 3.15 to 3.54 Å and 3 K at 3.46 to 3.50 Å, where K had 9 O at 2.80 to 2.95 Å, 4 B at 3.19 to 3.39 Å and 3 K at 3.41 Å. At a charge of 0, it has 9 O at 2.51 to 3.12 Å and 4 B at 2.59 to 3.08 Å, where K had 9 O at 2.80 to 2.95 Å, 4 B at 3.19 to 3.39 Å and 3 K at 3.41 Å (of which 3 K are now 3.68 to 3.82 Å away and 2 O are now 3.29 to 3.34 Å away), and lies 0.5 Å off the site.", "At a charge of +1 the defect can capture a hole from the valence-band top, which frees 4.31 eV. The atoms then move, by 2.8 amu^½ Å in mass-weighted distance, and give 1.05 eV to phonons, so the emission peaks at 3.26 eV. Of that relaxation, 0.43 eV is the correction for the cell's size, mostly for the ions' polarisation beyond it. The motion and its forces are only those within the cell. By the forces that set off that motion, the phonons' mean energy is 77 meV, and so the Huang–Rhys factor is 14. That makes the band 0.67 eV wide at half its height in the cold, and 0.70 eV at 300 K. The two states' parabolas cross 2.5 eV up, which is the classical barrier to capture without light. Any error in HSE06's gap passes into these energies. Stiff modes rule the phonons' mean energy, so the Huang–Rhys factor is a lower bound. This isn't the light of a transition within Nd's own d or f shells, which wasn't calculated. The hole is taken from its band's edge, though by this method it first traps itself in this crystal, by 0.45 eV, which would lower the zero-phonon line by as much. In our tests in GaN, this method's emission peaks were 0.15 to 0.9 eV too low.", "The 4f electrons of Nd are held in the core, so any band edge, level or trapping that they would bring is left out. No run was made at a negative charge, since the search stops where PBEsol shows no level of the defect's own for more electrons, so such a state isn't ruled out.", "O₂ is taken as no richer than at 1000 K and 1 bar, and all else is at 0 K. With the Fermi level less than 2.85 eV above the valence-band top its energy is below zero, so it would form until it had pushed the Fermi level back.", "Only the nearest neighbours are listed, so longer bonds may be left out. HSE06 often makes so wide a gap too narrow, by a few tenths of an eV or, in the widest, by over 2 eV, so levels may lie further from one edge or both than is given, and one just inside the true gap may be missed. The edges' error also passes into the formation energies of charged states, and of those with a shallow or localised carrier."]}, "run_times": {"this_property": ["Our DFT code, r²SCAN single point (11 atoms, 108 k-points): 6 s on 4 vCPUs (Intel Xeon).", "Our DFT code, HSE06 single point with band energies (11 atoms, 50 k-points, bands at 1 k-point): 9 s on 16 vCPUs (AMD EPYC).", "Our DFT code, r²SCAN single point with band energies (11 atoms, 196 k-points, bands at 4 k-points): 6 s on 4 vCPUs (Intel Xeon).", "Our DFT code, r²SCAN DFPT Γ-point phonons, permittivity and Born charges with their ground state (11 atoms, 108 k-points, further k-points of its own for the field's response): 14 s on 16 vCPUs (Intel Xeon).", "pydefect, finite-size charge corrections, 10 runs: 2 to 3 s each on 4 vCPUs (AMD EPYC), summing to 24 s.", "Its runs, timed or not, include those on the perfect crystal, and any on an element, but not those behind its hull of competing phases."]}}